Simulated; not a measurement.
{"formula": "ZnInGaO4", "space_group": "R3m", "property": "a dopant's or impurity's charge states, levels and formation energy", "of": {"defect": "Cd on In's site"}, "series": ["Guests on In's site in ZnInGaO4 (R3m)", "Cd on In's site in different crystals"], "results": {"r²SCAN": {"method": {"name": "r²SCAN supercell at one k-point, searched from several starting structures in PBEsol, corrected for its size, and set against HSE06's band edges, with the energies of the states that are stable or nearly so from a larger supercell of 175 atoms", "program": "VASP 6.6.1 for the supercells and the alignment of the band edges, and our DFT code for the host's permittivities, gap in HSE06 and competing phases, with our own scripts for the search, the relaxations and the size correction", "known_error": "As it's run here, 23 levels of single acceptors were 0.20 eV from measured ones on average, or 48% of their mean depth, and mostly too deep. It gave no value for 1 more, which may be the harder ones. The tests of the method as it's run here weren't blind: the calculation, and our rules for which values count, were refined after results on those cases had been seen, though nothing was fitted to them. With earlier builds and no larger supercell, a blind test missed our pass mark on 15 acceptors, whose depths were 0.20 eV from measured ones on average (75% of the mean depth), and mostly too large. Formation energies were checked only for 8 interstitial 3d metals in Si, and were 0.43 eV (16%) from measured ones on average, and mostly too low.", "formation_energies": "They are VASP's, all lowered by 0.03 eV, which is our DFT code's difference from it on single points at a charge of −1, each with its own elements. That is because VASP's PAW files here are lighter."}, "values": {"host_band_gap_in_HSE06_eV": 3.03, "stable_charges": null, "transition_levels": [{"charges": "0/-1", "above_valence_band_eV": null, "below_conduction_band_eV": null}], "formation_energy_with_fermi_level_at_valence_band_top_eV": {"0": null, "-1": 2.8}, "formation_energy_with_fermi_level_in_mid_gap_eV": 1.29, "growth_for_these_energies": {"favours_the_defect": "most", "chemical_potentials_from_elements_at_0_K_eV": {"Cd": -1.54, "In": -2.98}, "in_equilibrium_with": ["the phases into which the crystal would decompose, in its place", "O₂ gas at 1000 K and 1 bar", "solid CdIn₂O₄ from the Materials Project", "solid In₂O₃ from the Materials Project"]}}, "bader_charges": {"method": "Bader's partition of r²SCAN's density in our DFT code, on VASP's structures and spins, in units of e. They are usually much smaller than formal charges.", "by_the_cell's_charge": {"+1": {"guest": 1.3, "atom_that_it_replaces": 1.96, "nearest_neighbours": [{"element": "O", "count": 5, "mean_charge": -1.28, "in_the_perfect_crystal": -1.31}]}, "−1": {"guest": 1.3, "atom_that_it_replaces": 1.96, "nearest_neighbours": [{"element": "O", "count": 6, "mean_charge": -1.3, "in_the_perfect_crystal": -1.31}]}}}, "second_code": {"method": "Our DFT code repeated the stable states in r²SCAN as single points on VASP's structures and spins, with its own PAW files and its own energies of the elements. It then searched each for a lower electronic state, with the spin free and the atoms held. The structures, the band edges, any change in a larger supercell and any hydrogen-like estimate are taken from the first calculation, so those aren't checked.", "formation_energy_from_the_elements_in_mid_gap": {"VASP_eV": 2.76, "dft_eV": 2.74, "difference_as_percent": -1.0}, "search_by_charge": {"+1": "It found no state more than 0.05 eV lower.", "−1": "It found no state more than 0.05 eV lower."}}}, "HSE06": {"method": {"name": "HSE06 supercell at one k-point, with the atoms relaxed from where r²SCAN left them after a search in PBEsol, and corrected for its size, with r²SCAN's changes of energy in a larger supercell of 175 atoms", "program": "Our DFT code, after the semilocal runs in VASP 6.6.1, with our own scripts for the search, the relaxations and the size correction", "known_error": "As it's run here, 22 levels of single acceptors were 0.12 eV from measured ones on average, or 29% of their mean depth. It gave no value for 2 more, which may be the harder ones. The tests of the method as it's run here weren't blind: the calculation, and our rules for which values count, were refined after results on those cases had been seen, though nothing was fitted to them."}, "values": {"host_band_gap_eV": 3.06, "stable_charges": null, "transition_levels": [{"charges": "+1/-1", "above_valence_band_eV": null, "below_conduction_band_eV": null}]}}, "DD-RSH-CAM": {"method": {"name": "DD-RSH-CAM supercell at one k-point, with the atoms relaxed from where r²SCAN left them after a search in PBEsol, and corrected for its size, with r²SCAN's changes of energy in a larger supercell of 175 atoms", "program": "Our DFT code, after the semilocal runs in VASP 6.6.1, with our own scripts for the search, the relaxations and the size correction", "known_error": "As it's run here, 20 levels of single acceptors were 0.53 eV from measured ones on average, or 122% of their mean depth, and mostly too deep. We count that as a miss. It gave no value for 4 more, which may be the harder ones. The tests of the method as it's run here weren't blind: the calculation, and our rules for which values count, were refined after results on those cases had been seen, though nothing was fitted to them."}, "values": {"host_band_gap_eV": 4.49, "stable_charges": null, "transition_levels": [{"charges": "+1/-1", "above_valence_band_eV": null, "below_conduction_band_eV": null}]}}}, "agreement": "No functional gave this defect settled charges or levels, so there are none to compare.", "formation_energy_from_the_elements_in_mid_gap": {"about": "The guest comes from its element at 0 K, and any atom that it replaces returns to its own, so no compound limits their chemical potentials. The Fermi level is in the middle of HSE06's gap, and each method has its own lowest charge there. The elements have r²SCAN's structures and magnetic orders in each method, but for weak moments and moves worth under 0.05 eV, and any change that r²SCAN found in a larger supercell is added in each. Unless it's noted otherwise, the r²SCAN and rev-vdW-DF2 values are VASP's, shifted by our DFT code's difference from it on single points in r²SCAN. The HSE06 value comes from the same code and supercells as its levels, with no dispersion forces. The rev-vdW-DF2 value comes from single points in VASP on r²SCAN's structures and spins, at each charge within 0.5 eV of the lowest in r²SCAN. HSE06's and rev-vdW-DF2's formation energies haven't been checked against measurements.", "r²SCAN": {"program": "VASP, shifted towards our DFT code", "charge": -1, "energy_eV": 2.74}, "HSE06": {"program": "our DFT code", "charge": -1, "energy_eV": 2.72, "by_charge_with_fermi_level_at_valence_band_top_eV": {"−1": 4.25}}, "rev-vdW-DF2": {"program": "VASP, shifted towards our DFT code", "charge": -1, "energy_eV": 2.61}, "agreement": {"on_the_sign": "they agree", "spread_eV": 0.13, "spread_as_percent_of_the_mean_size": 5}}, "explaining_quantities": {"about": "These are for the first supercell, and the charges that came out stable, except those whose energy is only an estimate. Each functional relaxes from the last one's structure, and stops once it's predicted to gain under 8 meV more (16 in r²SCAN, after its first step), so distances may be a few hundredths of an Å off its own minimum, or still the last one's. One k-point can split bonds that should be equal, by as much as 6% for a soft centre in a narrow gap, and so a splitting of that size doesn't show a real distortion. A guest's move off its site may be false too. Orbitals are Kohn–Sham ones at the supercell's one k-point, which misses the band edges, and count from that functional's own valence-band top with no correction for the cell's charge, so they aren't transition levels. The nearest atoms needn't all be bonded.", "host_band_edges_on_r²SCAN's_structure_with_the_mean_potentials_aligned": {"r²SCAN": {"valence_band_top_eV": 0.0, "conduction_band_bottom_eV": 1.76}, "HSE06": {"valence_band_top_eV": -0.96, "conduction_band_bottom_eV": 2.07}}, "host_static_permittivity_in_r²SCAN_principal_values": [9.4, 9.4, 13.0], "r²SCAN": {"moments_and_shares": "within VASP's atomic spheres", "nearest_atoms_of_the_replaced_atom_Å": {"O": [2.18, 2.19, 2.19, 2.19, 2.19, 2.19]}, "by_charge": {"+1": {"is_settled": false, "nearest_atoms_Å": {"O": [2.25, 2.26, 2.27, 2.28, 2.29, 2.91]}, "guest_off_its_site_Å": 0.07, "largest_move_of_a_host_atom_Å": 0.94, "the_cell's_moment_μB": 0, "highest_filled_orbital": {"eV": -0.06, "percent_on_the_guest": 8}, "lowest_empty_orbital": {"eV": 2.56, "percent_on_the_guest": 4}}, "-1": {"is_settled": false, "nearest_atoms_Å": {"O": [2.3, 2.3, 2.3, 2.32, 2.32, 2.32]}, "guest_off_its_site_Å": 0.04, "largest_move_of_a_host_atom_Å": 0.14, "the_cell's_moment_μB": 0, "highest_filled_orbital": {"eV": -0.04, "percent_on_the_guest": 6}, "lowest_empty_orbital": {"eV": 2.82, "percent_on_the_guest": 1}}}}, "HSE06": {"moments_and_shares": "Hirshfeld's and Voronoi's, in our DFT code", "nearest_atoms_of_the_replaced_atom_Å": {"O": [2.18, 2.18, 2.18, 2.18, 2.19, 2.19]}, "by_charge": {"+1": {"is_settled": false, "nearest_atoms_Å": {"O": [2.24, 2.25, 2.26, 2.26, 2.27, 2.91]}, "guest_off_its_site_Å": 0.09, "largest_move_of_a_host_atom_Å": 1.05, "the_cell's_moment_μB": 0, "highest_filled_orbital": {"eV": 0.09, "percent_on_the_guest": 8}, "lowest_empty_orbital": {"eV": 3.96, "percent_on_the_guest": 3}}, "-1": {"is_settled": false, "nearest_atoms_Å": {"O": [2.29, 2.29, 2.29, 2.31, 2.31, 2.31]}, "guest_off_its_site_Å": 0.03, "largest_move_of_a_host_atom_Å": 0.13, "the_cell's_moment_μB": 0, "highest_filled_orbital": {"eV": 0.11, "percent_on_the_guest": 8}, "lowest_empty_orbital": {"eV": 4.14, "percent_on_the_guest": 1}}}}, "DD-RSH-CAM": {"moments_and_shares": "Hirshfeld's and Voronoi's, in our DFT code", "nearest_atoms_of_the_replaced_atom_Å": {"O": [2.18, 2.18, 2.18, 2.18, 2.19, 2.19]}, "by_charge": {"+1": {"is_settled": false, "nearest_atoms_Å": {"O": [2.24, 2.25, 2.26, 2.26, 2.28, 2.88]}, "guest_off_its_site_Å": 0.11, "largest_move_of_a_host_atom_Å": 1.09, "the_cell's_moment_μB": 0, "highest_filled_orbital": {"eV": 0.26, "percent_on_the_guest": 7}, "lowest_empty_orbital": {"eV": 5.46, "percent_on_the_guest": 3}}, "-1": {"is_settled": false, "nearest_atoms_Å": {"O": [2.29, 2.29, 2.29, 2.31, 2.31, 2.31]}, "guest_off_its_site_Å": 0.03, "largest_move_of_a_host_atom_Å": 0.13, "the_cell's_moment_μB": 0, "highest_filled_orbital": {"eV": 0.26, "percent_on_the_guest": 7}, "lowest_empty_orbital": {"eV": 5.62, "percent_on_the_guest": 1}}}}}, "structure": {"host": {"relaxed_in": "r²SCAN", "relaxed_by": "our DFT code", "cell": {"a": 3.311, "c": 25.765}, "sites": [["Zn", "3a", 0, 0, 0], ["In", "3a", 0, 0, 0.2157], ["Ga", "3a", 0, 0, 0.4317], ["O", "3a", 0, 0, 0.0977], ["O", "3a", 0, 0, 0.3553], ["O", "3a", 0, 0, 0.5074], ["O", "3a", 0, 0, 0.9235]], "starting_structure": "a calculated one from the Materials Project"}, "defect_in_r²SCAN": {"supercell_vectors_Å": [[-4.966, -8.601, 0.0], [4.966, -8.601, 0.0], [-1.655, -4.779, 8.588]], "the_16_nearest_atoms_from_the_guest_by_charge_Å": {"+1, not settled": [["O", -1.71, -1.07, -1.0], ["O", 1.69, 0.95, 1.17], ["O", 1.74, -1.03, -1.04], ["O", -1.76, 0.96, 1.09], ["O", 0.03, 2.02, -1.07], ["O", 0.59, -2.3, 1.69], ["O", -0.04, -0.02, -2.97], ["In", 1.59, 2.84, 0.19], ["In", -1.67, 2.81, -0.01], ["In", 3.29, -0.04, 0.14], ["In", -3.34, -0.02, 0.02], ["In", 1.74, -2.94, -0.05], ["In", -1.76, -2.96, -0.07], ["Ga", -0.1, 1.89, -2.95], ["Ga", 1.62, -0.96, -2.97], ["Ga", -1.69, -0.98, -2.97]], "-1, not settled": [["O", 0.0, -2.04, 1.06], ["O", -1.77, 1.02, 1.05], ["O", 1.77, 1.02, 1.06], ["O", -1.75, -1.01, -1.13], ["O", 0.0, 2.02, -1.13], ["O", 1.75, -1.01, -1.14], ["O", 0.0, 0.0, -3.07], ["In", 3.3, 0.0, -0.04], ["In", 1.65, -2.86, -0.04], ["In", -3.3, 0.0, -0.04], ["In", -1.65, -2.86, -0.03], ["In", 1.65, 2.86, -0.03], ["In", -1.66, 2.86, -0.04], ["Zn", -1.66, 0.96, 2.98], ["O", 0.0, 0.0, 3.55], ["Zn", 1.66, 0.96, 3.0]]}}}, "notes": {"on all the methods": ["Charges from +1 to −1 were calculated, in a supercell of 63 atoms whose images lie 9.9 Å apart. There, at one mean-value k-point, away from Γ, VASP relaxed 56 defect structures with PBEsol, and then, with r²SCAN, the best at each charge that the defect held. A relaxation stops, often at its first step in the second functional, once it is predicted to gain under 4 meV more in the first or 8 meV in the second (16 after its first step), and that gain is counted. One that runs out of steps may have up to 50 meV left. The size correction (after Kumagai and Oba) uses a static permittivity of 9.4 to 13.0 by axis. Of the structures in PBEsol, 20 began from random distortions, at charges of +1, 0 and −1. Where PBEsol left other forms near the best there, the lowest few were relaxed in r²SCAN too. Next, three in PBEsol began from the best structure of a nearby charge. Last, at +1, twelve in PBEsol began with two of the host's O atoms joined, which led to a lower state at a charge of +1. That stage, with its finds carried to nearby charges, lowered the first supercell's own state by 0.68 eV at +1.", "This Cd has no valence electron left to give once the defect's charge is −1, so at +1 the further holes are on the host's atoms.", "Only the nearest neighbours are listed, so longer bonds may be left out.", "Every value leaves out spin–orbit coupling, which in r²SCAN narrows the host's gap by 0.02 eV (1%).", "The host was relaxed with its symmetry kept. On a coarser k-mesh that both codes took, VASP's gap with the supercell's PAW files differs from our DFT code's in HSE06 by −0.051 eV (−1.7%), and in DD-RSH-CAM by −0.065 eV (−1.5%). The conduction-band bottom is set by our DFT code's gap, so depths below it from VASP's cells would change by as much against VASP's own.", "DD-RSH-CAM's share of exact exchange comes from the electronic permittivity in r²SCAN, and wasn't made self-consistent. Fitted to the screening in the random-phase approximation on r²SCAN's bands, its inverse range is 1.45 Å⁻¹.", "The search can still miss a lower structure. In 91 settled defects of a random sample, twelve further random starting structures at each charge that they held lowered the least energy at some Fermi level by over 0.1 eV in 11, in r²SCAN's first supercell. The median of those falls was 0.4 eV (17% of the gap), and the largest 1.9 eV. Counting unstable charges too, 27 of 424 states fell by over 0.1 eV. This record's values include no such further random structures.", "To scale any error here, 0.1 eV is 3.3% of this crystal's gap in HSE06. The tests and other runs of ours that the methods' notes cite mostly used earlier builds of the programs."], "on r²SCAN": ["Aligned by the mean electrostatic potential, HSE06's valence-band top lies 0.96 eV below r²SCAN's, and its conduction-band bottom 0.32 eV above r²SCAN's, whose gap is 1.76 eV with the supercell's settings. Unless it is said below, a deep level stays put while those edges move, so its depth changes by that edge's shift.", "With r²SCAN, VASP also relaxed the states that are stable or nearly so in a larger supercell, of 175 atoms whose images lie 12.8 Å apart, and corrected them likewise. That changed their energies by −0.05 eV at +1 and 0.00 eV at −1. The results include those changes, while the structures are the first cell's. Any other charge takes the change of the nearest one that was repeated. Counting from the valence-band top, the first cell alone gave (+1/−1) unsettled at 0.36 eV.", "The level (0/−1) isn't settled: at a charge of 0, the search for a trapped hole found, as its lowest, one that has at most a quarter of its orbital on any one atom, and whose depth this method can't give. Such a carrier can still be a small polaron that one atom shares with its neighbours. By r²SCAN or r²SCAN+rVV10, with the self-interaction taken out, most that we examined had over two thirds of their orbital on seven atoms. Whatever that state's energy, the charges +1 and −1 cross 0.39 eV above the valence-band top and 2.64 eV below the conduction-band bottom, so the acceptor level is at least that deep.", "At a charge of −1, it has 6 O at 2.31 Å, where In had 6 O at 2.19 Å. At a charge of +1, it has 5 O at 2.25 to 2.29 Å, where In had 6 O at 2.19 Å (of which 1 O is now 2.91 Å away), and 2 O atoms have moved 0.7 to 0.9 Å off their sites, and two O have formed a bond of 1.57 Å.", "These energies put the crystal 22 meV per atom above its competing phases of other formulas, which is within the functional's error, so it is taken as level with them, which narrows the chemical potentials' range or fixes them.", "These further numbers aren't settled. A state at a charge of 0 isn't counted, since a carrier might trap itself more deeply. If it is counted, then by r²SCAN's own states, at +1, 0 and −1, the metastable (0/−1) lies 0.13 eV above the valence-band top. A carrier in a wide orbital is counted from its band edge there, and moves with it from r²SCAN to HSE06. The energy of a hole in a wide orbital depends on the cell. At its one k-point, the perfect crystal's highest filled level lies 0.15 eV below the valence-band top. At a charge of 0 the search for a trapped hole found one that is bound by 0.77 eV, but only 19% of it lies on its leading atom. The distortion that traps the hole costs 0.59 eV, so that its light would peak at 1.66 eV.", "Whether a charge more positive than 0 is stable isn't known, since that turns on an energy that this method can't give.", "These numbers aren't settled, and are only for information. The charges that came out stable are +1 and −1. With the Fermi level at the valence-band top, the formation energy came out at 2.03 eV at a charge of +1 and 2.57 eV or less at 0. A bound isn't a run's energy, but that of the next charge with a weakly bound carrier added. Counted from the valence-band top, the runs put the level (+1/−1) at 0.39 eV.", "O₂ is taken as no richer than at 1000 K and 1 bar, and all else is at 0 K. With the Fermi level less than 0.23 eV below the conduction-band bottom its energy is below zero, so it would form until it had pushed the Fermi level back.", "HSE06 often makes so wide a gap too narrow, by a few tenths of an eV or, in the widest, by over 2 eV, so levels may lie further from one edge or both than is given, and one just inside the true gap may be missed. The edges' error also passes into the formation energies of charged states, and of those with a shallow or localised carrier.", "The chemical potentials rest on energies at 0 K in r²SCAN, by our DFT code, of the elements, the host and any competing phases, each relaxed within its symmetry and searched for lower magnetic states in small cells. Those phases were picked from lists of known and predicted crystals by earlier calculations and learned potentials' estimates, so one may have been missed. Unmeasured cells that seem to be only the host with a little of the guest weren't counted.", "Between the charges +1 and −1 this Cd's Bader charge changes by only 0.01 e, so the carriers that make that difference probably lie mostly on the host's atoms."], "on HSE06": ["Our DFT code then relaxed the perfect cell and three of the defect's structures in HSE06, on the same lattice. The perfect cell's atoms moved by up to 0.01 Å, which gained 0.02 eV, and the defect's structures were given the same moves beforehand. The valence-band top and the gap of 3.06 eV are HSE06's by our DFT code for the crystal's own cell, whose atoms were relaxed likewise, but on a k-mesh and with its symmetry kept. That widened the gap by 0.03 eV.", "At each structure's end our DFT code searched for a lower electronic state, with the net spin free. The atoms were held in that search, so it can miss a state that is lower only once they have moved. For the states that count it found none more than 0.03 eV lower.", "With r²SCAN, VASP also relaxed the states that are stable or nearly so in a larger supercell, of 175 atoms whose images lie 12.8 Å apart, and corrected them likewise. That changed their energies by −0.05 eV at +1 and 0.00 eV at −1. HSE06 wasn't run in that cell, and its energies at those charges are given the same changes. Any other charge takes the change of the nearest one that was repeated.", "As the Fermi level rises through the gap, the defect's charge seems to go from +1 to −1. (+1/−1) isn't settled: at a charge of 0, the search for a trapped hole found, as its lowest, one that has at most a quarter of its orbital on any one atom, and whose depth this method can't give. Such a carrier can still be a small polaron that one atom shares with its neighbours. By r²SCAN or r²SCAN+rVV10, with the self-interaction taken out, most that we examined had over two thirds of their orbital on seven atoms. Whatever that state's energy, the charges +1 and −1 cross 0.55 eV above the valence-band top and 2.50 eV below the conduction-band bottom, so the acceptor level is at least that deep. The charge of +1 may not be stable at all, since the state at a charge of 0 may lie lower.", "Counting from the valence-band top, the study from r²SCAN's energies, in HSE06's gap of 3.03 eV on r²SCAN's structure, has (+1/−1) unsettled at 0.39 eV. Not all of that study's levels are settled.", "At a charge of −1, it has 6 O at 2.30 Å, where In had 6 O at 2.18 Å. At a charge of +1, it has 5 O at 2.24 to 2.27 Å, where In had 6 O at 2.18 Å (of which 1 O is now 3.02 Å away), and one O atom has moved 1.0 Å away from the defect's site, and two O have formed a bond of 1.49 Å.", "The defect's own relaxation in HSE06 gained 0.12 eV at +1 and 0.01 eV at −1.", "These further numbers aren't settled. A state at a charge of 0 isn't counted, since a carrier is held only weakly or loosely, and a distortion that wasn't calculated might trap it. If it is counted, then by HSE06's own states, at +1, 0 and −1, (+1/0) lies 0.45 eV above the valence-band top, and (0/−1) lies 0.66 eV above the valence-band top.", "HSE06 often makes so wide a gap too narrow, by a few tenths of an eV or, in the widest, by over 2 eV, so levels may lie further from one edge or both than is given, and one just inside the true gap may be missed."], "on DD-RSH-CAM": ["Our DFT code then relaxed the perfect cell and three of the defect's structures in DD-RSH-CAM, on the same lattice. The perfect cell's atoms moved by up to 0.02 Å, which gained 0.06 eV, and the defect's structures were given the same moves beforehand. The valence-band top and the gap of 4.49 eV are DD-RSH-CAM's by our DFT code for the crystal's own cell, whose atoms were relaxed likewise, but on a k-mesh and with its symmetry kept. That widened the gap by 0.06 eV. DD-RSH-CAM's share of exact exchange falls from 100% at short range to 24% at long range, which is the inverse of the crystal's electronic permittivity, and is half way between at 0.3 Å.", "At each structure's end our DFT code searched for a lower electronic state, with the net spin free. The atoms were held in that search, so it can miss a state that is lower only once they have moved. For the states that count it found none more than 0.03 eV lower.", "With r²SCAN, VASP also relaxed the states that are stable or nearly so in a larger supercell, of 175 atoms whose images lie 12.8 Å apart, and corrected them likewise. That changed their energies by −0.05 eV at +1 and 0.00 eV at −1. DD-RSH-CAM wasn't run in that cell, and its energies at those charges are given the same changes. Any other charge takes the change of the nearest one that was repeated.", "As the Fermi level rises through the gap, the defect's charge seems to go from +1 to −1. (+1/−1) isn't settled: at a charge of 0, the search for a trapped hole found, as its lowest, one that has at most a quarter of its orbital on any one atom, and whose depth this method can't give. Such a carrier can still be a small polaron that one atom shares with its neighbours. By r²SCAN or r²SCAN+rVV10, with the self-interaction taken out, most that we examined had over two thirds of their orbital on seven atoms. Whatever that state's energy, the charges +1 and −1 cross 1.70 eV above the valence-band top and 2.79 eV below the conduction-band bottom, so the acceptor level is at least that deep. The charge of +1 may not be stable at all, since the state at a charge of 0 may lie lower.", "Counting from the valence-band top, the study from r²SCAN's energies, in HSE06's gap of 3.0 eV, has (+1/−1) unsettled at 0.39 eV. Not all of that study's levels are settled.", "At a charge of −1, it has 6 O at 2.30 Å, where In had 6 O at 2.18 Å. At a charge of +1, it has 5 O at 2.24 to 2.28 Å, where In had 6 O at 2.18 Å (of which 1 O is now 3.07 Å away), and one O atom has moved 1.1 Å away from the defect's site, and two O have formed a bond of 1.47 Å.", "The defect's own relaxation in DD-RSH-CAM gained 0.25 eV at +1 and 0.01 eV at −1.", "These further numbers aren't settled. A state at a charge of 0 isn't counted, since a carrier is held only weakly or loosely, and a distortion that wasn't calculated might trap it. If it is counted, then by DD-RSH-CAM's own states, at +1, 0 and −1, (+1/0) lies 1.56 eV above the valence-band top, and (0/−1) lies 1.84 eV above the valence-band top.", "In our tests on oxides of Zn, Cd or main-group metals, DD-RSH-CAM's gap was usually wider than the measured one, in nine of them by 0.7 eV on average. So this gap may be too wide, and levels may lie nearer one edge or both than is given."]}, "run_times": ["HSE06 single point, with a search for lower states, in our DFT code (63 atoms): 171 s on 8 vCPUs (AMD EPYC).", "HSE06 relaxation, with a search for lower states, in our DFT code, 2 runs (63 atoms): 124 to 318 s each on 8 vCPUs (AMD EPYC).", "HSE06 band edges of the host in our DFT code (7 atoms): 11 s on 16 vCPUs (AMD EPYC).", "HSE06 relaxation of the host's own cell in our DFT code (7 atoms): 36 s on 8 vCPUs (AMD EPYC).", "HSE06 band edges of the host in our DFT code (7 atoms): 19 s on 8 vCPUs (AMD EPYC).", "HSE06 relaxation, with a search for lower states, in our DFT code (63 atoms): 26 s on one H200.", "HSE06 relaxation, with a search for lower states, in our DFT code (63 atoms): 26 s on one H100.", "DD-RSH-CAM single point, with a search for lower states, in our DFT code (63 atoms): 296 s on 8 vCPUs (AMD EPYC).", "DD-RSH-CAM relaxation, with a search for lower states, in our DFT code, 2 runs (63 atoms): 214 to 600 s each on 8 vCPUs (AMD EPYC).", "DD-RSH-CAM band edges of the host in our DFT code (7 atoms): 19 s on 16 vCPUs (AMD EPYC).", "DD-RSH-CAM relaxation of the host's own cell in our DFT code (7 atoms): 60 s on 8 vCPUs (AMD EPYC).", "DD-RSH-CAM band edges of the host in our DFT code (7 atoms): 63 s on 8 vCPUs (Intel Xeon).", "DD-RSH-CAM relaxation, with a search for lower states, in our DFT code, 2 runs (63 atoms): 20 to 41 s each on one H200.", "HSE06 single point of a reference in our DFT code, 2 runs (1 to 2 atoms): 26 to 36 s each on 8 vCPUs (AMD EPYC).", "r²SCAN single point, with a search for lower states, in our DFT code, 3 runs (63 atoms): 30 to 42 s each on 8 vCPUs (AMD EPYC).", "r²SCAN single point of a reference in our DFT code, 2 runs (1 to 2 atoms): 3 to 4 s each on 8 vCPUs (AMD EPYC)."]}